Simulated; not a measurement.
{"formula": "Ba3ScTe5", "space_group": "P6_3/mcm", "property": "electric field gradients and quadrupole couplings", "method": {"name": "r²SCAN+rVV10", "program": "dft", "known_error": "In our tests on 74 crystals, 83 quadrupole couplings of various elements lay typically 10% from the measured ones, and within 25% four times in five, though small ones can be far off."}, "notes": ["Spin–orbit coupling is left out, which can move the gradients at and beside Te. In our tests it moved some heavy elements' by next to nothing, and Bi's in Bi₂Se₃ by over half."], "caution": "Some of these results are doubtful; see the notes after them.", "values": {"sites": null}, "structure": {"cell": {"a": 10.137, "c": 6.92}, "sites": [["Ba", "6g", 0.388, 0, 0.25], ["Sc", "2b", 0, 0, 0], ["Te", "4d", "1/3", "2/3", 0], ["Te", "6g", 0.7637, 0, 0.25]], "relaxed_in": "r²SCAN+rVV10", "starting_structure": "a calculated one from the Open Quantum Materials Database"}, "ground_state": {"method": "r²SCAN+rVV10", "program": "dft", "energy_above_hull_meV_per_atom": 0, "magnetic_order": "none"}, "notes_on_the_results": {"notes": ["The gradients are for atoms at rest. Vzz is the tensor's principal value of largest size, in 10²¹ V/m², and η its asymmetry. C_Q is the size of eQVzz/h, for ⁴⁵Sc, which has spin 7/2 and Q = −220 mb (Stone, IAEA, INDC(NDS)-0833, 2021). A site's number counts its element's sites in the structure's order. None is given as a value, since a gradient at Sc didn't settle.", "The gradient at Sc didn't settle, since its Vzz of about −0.77 changes by 0.33 on a coarser mesh of k-points.", "Vzz at other sites: Ba −7.61 (with η = 0.96, so of unsure sign), Te1 +43.1, Te2 −12.8.", "At another element's site that isn't called unsure, a coarser mesh of k-points may change the gradient by up to a quarter, or by 0.04 × 10²¹ V/m² where it is small."]}, "run_times": {"this_property": ["r²SCAN+rVV10 single point with electric field gradients, 2 runs (18 atoms): 14 s (175 k-points) and 24 s (441 k-points) on 16 vCPUs (AMD EPYC)."]}}